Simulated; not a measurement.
{"property": "adsorption energy", "adsorbate": "EtSH", "adsorbate_name": "ethanethiol", "adsorbate_formula": "C2H6S", "surface": "bare NiSi(010), in the setting Pnma, whose b is the shortest axis", "series": ["Adsorption of H2S and the thiols, RSH, on bare NiSi(010), in the setting Pnma, whose b is the shortest axis, changing the group R", "Adsorption of ethyl compounds, EtX, on bare NiSi(010), in the setting Pnma, whose b is the shortest axis, changing the head group X", "Adsorption of EtSH on bare silicides and aluminides, changing the compound"], "definition": "The energy of the slab with one adsorbate, less those of the relaxed clean slab and the free adsorbate, so that a negative one means binding. It has no zero-point, thermal or spin–orbit term.", "method": "Plane-wave PAW DFT, with a dipole correction and Gaussian smearing of 0.2 eV, extrapolated to none. r²SCAN+rVV10 relaxed the slabs at a cutoff of 570 eV with a shifted 2×2 mesh, and their energies are single points with a shifted 3×3 mesh. rev-vdW-DF2 and vdW-DF2 each relaxed the lowest structure and its references again, with no search of its own (so a looser form may be lower in it) and with the slab scaled to its own lattice, at 510 eV (570 for vdW-DF2). The free adsorbate is in a box, at Γ with 0.01 eV of smearing, relaxed from a conformer that the learned potential OrbMol chose. The DFT code's cutoffs are the middle of a smooth edge, and its single points have its search for lower electronic states. The slab's runs have no spin.", "slab": "The slab was cut from the bulk crystal, with 5 atomic layers. The lowest 2 are held at the bulk's places. Its cell has 40 Ni and 40 Si, and one adsorbate on one side, which is 0.89 per nm².", "search": "The learned potential PET-MAD with D3 and another learned potential proposed poses from 240 starts and 48 further moves. DFT took a few steps in 13 trials, and went on to relax 7. The search was for the whole molecule, and didn't look for its reactions, whose products may lie much lower. Starts were put in contact, so a barrier may lie between the gas and a structure here.", "known_errors": "This sort of face wasn't checked against measurements. On others r²SCAN+rVV10 mostly bound small adsorbates too strongly, with mean errors of 23% for atoms, radicals and CO on bare metals, 31% for other molecules there and 41% on bare conducting compounds. Against the RPA on its own structures, on Cu, Ru, Mo and TiN, r²SCAN+rVV10 bound molecules more strongly by 0.42 eV on average (44%, in 38 cases), and atoms and radicals by 0.45 eV (12%, in 17). rev-vdW-DF2 did so by 21% and 13%. In 70 random cases, two searches that were at least as thorough as this one differed by over 0.05 eV in five (by up to 1.2 eV, or about 50%), and in a sixth only one of them found a minimum with the molecule whole. So a lower structure is missed in a few per cent or more. In 25 cases, 1.3 to 2 times the area moved the energy by 0.02 eV on average (1%), and 0.19 at most. On ten metallic faces two more held layers moved CO's and O's energies by 0.06 eV on average (2%), and by 0.13 at most.", "notes": ["This five-layer slab takes a (1×2) distortion of up to 0.5 Å, which is calculated and not a measured one, and an adsorbate can change it.", "The energies here count from a higher, metastable form."], "adsorption_energy_eV": {"r²SCAN+rVV10": -1.2, "rev-vdW-DF2": -1.0, "vdW-DF2": -0.6}, "agreement": "The 3 functionals agree on the sign. They span 0.60 eV, or 50% of r²SCAN+rVV10's value.", "lower_product_from_another_start": {"about": "So in r²SCAN+rVV10 the whole adsorbate is at best metastable. The barrier to this wasn't calculated and may be high, and other products may lie lower.", "binding": "It is split into C2H5S (bonded to the surface's Si) and H (bonded to the surface's Si). Within the adsorbate 1 S–H bond opened.", "energy_from_the_same_zero_eV": {"r²SCAN+rVV10": -2.36, "rev-vdW-DF2": -2.15, "vdW-DF2": -1.61}}, "log10_of_the_desorption_rate_per_s": {"about": "Only an estimate, which takes the binding energy for the barrier. Its prefactor of 1e16 per second is assumed, and could be off by two or three powers of ten. Each 0.1 eV of error in the energy is about another, and r²SCAN+rVV10 mostly binds too strongly, so the true rate is probably higher, and may lie outside the range. A reaction may come first.", "150 °C": {"r²SCAN+rVV10": 2, "range_over_the_functionals": [2, 9]}, "300 °C": {"r²SCAN+rVV10": 5, "range_over_the_functionals": [5, 11]}}, "in_r²SCAN+rVV10": {"geometry": {"about": "A bond here is a distance within 0.4 Å of the sum of two covalent radii, or 0.3 Å with H.", "binding": "Its S is bonded to 1 Ni of the surface.", "bonds_to_the_surface": {"adsorbate S (which had bonds to 1 C and 1 H) to surface Ni": {"ang": [2.25], "bond_index_ICOBI": [0.3]}}, "height_of_its_lowest_S_over_the_outermost_Ni_and_Si_ang": 2.28, "its_most_changed_bonds_free_and_adsorbed_ang": {"S–C": [[1.822, 1.834]]}, "angles_free_and_adsorbed_deg": {"at its bonded S": [[96.6], [96.3]]}, "largest_move_in_the_slab_but_for_H_ang": {"Ni": 0.25}, "shortest_distance_to_its_periodic_images_ang": 6.73}, "parts_of_the_energy_eV": {"straining_the_slab": 0.12, "straining_the_adsorbate": 0.01, "joining_the_two_in_those_shapes": -1.33}, "rVV10's_term_within_the_whole_eV": -0.31, "bader_charges_e": {"net_on_the_adsorbate's_atoms": 0.07, "at_its_closest_bonds_before_and_after": {"adsorbate S (which had bonds to 1 C and 1 H)": [0.0, 0.01], "surface Ni": [-0.53, -0.3]}}, "dipole_of_the_free_adsorbate_debye": 1.72, "work_function_clean_and_covered_eV": [4.81, 3.91], "d_band_centre_of_the_clean_site_from_the_fermi_level_eV": {"Ni": -1.97}, "other_relaxed_structures": [{"binding": "Its S is bonded to 1 Si of the surface.", "closest_bonds": ["adsorbate S (which had bonds to 1 C and 1 H) to surface Si, 2.33 Å"], "energy_from_the_same_zero_eV": -1.17}], "structure": {"about": "In Å, from the slab's nearest atom, with z along the outward normal.", "cell_ang": [[10.179, 0.0, 0.0], [0.0, 11.095, 0.0], [0.0, 0.0, 28.0]], "adsorbate": ["C 1.46 0.64 3.31", "C 0.76 -0.70 3.22", "S -0.63 -0.73 2.03", "H 2.30 0.58 4.01", "H 1.86 0.94 2.34", "H 0.78 1.42 3.65", "H 1.43 -1.48 2.85", "H 0.36 -1.02 4.18", "H -1.32 0.30 2.58"], "nearest_atoms_of_the_slab": ["Ni 0.00 0.00 0.00", "Ni 2.61 0.66 -0.33", "Si 1.70 -1.46 -0.30", "Ni -2.50 0.69 -0.34", "Si 1.87 3.23 -0.24", "Si -0.73 2.23 -0.27", "Si -3.37 -1.49 -0.26", "Si -1.40 -0.90 -1.64", "Si 4.40 2.16 -0.23", "Si -0.82 -4.23 -0.18"]}}, "as_the_other_functionals_relaxed_it": {"rev-vdW-DF2": {"lattice_longer_by_percent": 0.9, "bond_from_its_S_to_Ni_ang": 2.28, "clean_slab's_largest_move_from_r²SCAN+rVV10's_scaled_one_ang": 0.5}, "vdW-DF2": {"lattice_longer_by_percent": 4.0, "bond_from_its_S_to_Ni_ang": 2.44, "clean_slab's_largest_move_from_r²SCAN+rVV10's_scaled_one_ang": 0.5}}, "orbital_levels_from_the_vacuum_eV": {"about": "An empty level within 1.2 eV of the vacuum is left out.", "r²SCAN+rVV10": {"free_adsorbate": {"highest_filled": -5.78}}}, "runs_below": "They are those on the slab with its adsorbate, and any that ran out of memory. The references' had like inputs, and are left out with their warnings. The first steps were stopped after six on purpose, which the DFT code can call a failure.", "run_times": ["relaxations with a learned potential, and not DFT (89 atoms): 29 s on one shared H100.", "search for poses with the learned potential PET-MAD-S 1.6.0 and D3 (89 atoms): 910 s on 16 vCPUs (AMD EPYC).", "r²SCAN+rVV10 first steps from several poses in the DFT code, 4 runs (89 atoms): 450 to 861 s each on 8 vCPUs (AMD EPYC, Intel Xeon).", "r²SCAN+rVV10 relaxation, 6 runs (89 atoms): 100 to 375 s each on 8 vCPUs (AMD EPYC).", "run in the DFT code that needed more memory: 554 s on 8 vCPUs (AMD EPYC).", "r²SCAN+rVV10 single point (89 atoms): 294 s on 16 vCPUs (AMD EPYC).", "r²SCAN+rVV10 single point, 3 runs (89 atoms): 431 to 709 s each on 8 vCPUs (AMD EPYC, Intel Xeon).", "rev-vdW-DF2 relaxation, 2 runs (89 atoms): 260 to 480 s each on 8 vCPUs (AMD EPYC).", "rev-vdW-DF2 single point, 2 runs (89 atoms): 91 to 130 s each on 8 vCPUs (AMD EPYC).", "vdW-DF2 relaxation, 2 runs (89 atoms): 455 to 523 s each on 8 vCPUs (AMD EPYC).", "vdW-DF2 single point, 2 runs (89 atoms): 113 to 119 s each on 8 vCPUs (AMD EPYC)."]}